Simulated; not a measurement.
{"formula": "Y3RuZn2", "space_group": "P4/mmm", "property": "relaxed structure and formation energy", "method": {"name": "r²SCAN", "program": "dft", "known_error": "On alloys and other crystals with few anions or none in our tests, it missed measured formation enthalpies by 0.05 eV per atom and volumes by 1.5% on average. Its competing phases and elements may have used any of our builds. Put on one zero, their energies agreed within 0.13 meV per atom in nine of ten, but about one magnetic run in fifty ended in another state."}, "notes": ["A learned potential took the relaxation's first steps, and DFT finished it. No distortion of lower symmetry was looked for, except any that an order of spins or orbitals brings, so the crystal may be unstable against one.", "The hull is built from a list of measured and predicted phases of these elements, in the same method. Most of those were relaxed by a learned potential and then loosely by DFT, which in a few left the potential's cell as it was.", "In our tests the cohesive energies of 22 transition metals missed by 0.4 eV per atom on average, and a compound carries its elements' errors in proportion.", "The states at the Fermi level are averaged over about 0.1 eV.", "A label such as Y1 counts that element's sites, in the structure's order.", "The formation energy is relative to hcp Y (ferromagnetic in r²SCAN, unlike the real metal; the moments lower that metal by about 40 meV per Y atom), hcp Ru and hcp Zn."], "structure": {"cell": {"a": 3.5, "c": 10.591}, "sites": [["Y", "1a", 0, 0, 0], ["Y", "2g", 0, 0, 0.3463], ["Ru", "1d", 0.5, 0.5, 0.5], ["Zn", "2h", 0.5, 0.5, 0.1706]], "relaxed_in": "r²SCAN", "before_relaxation": {"source": "a calculated one from the Alexandria database", "space_group": "P4/mmm", "cell": {"a": 3.516, "c": 10.645}, "sites": [["Y", "1a", 0, 0, 0], ["Y", "2g", 0, 0, 0.3456], ["Ru", "1d", 0.5, 0.5, 0.5], ["Zn", "2h", 0.5, 0.5, 0.1691]]}}, "values": {"formation_energy_eV_per_atom": -0.395, "energy_above_hull_meV_per_atom": 6, "cohesive_energy_eV_per_atom": 3.99, "band_gap_eV": 0.0, "states_at_fermi_level_per_eV_per_atom": 0.71, "unenhanced_sommerfeld_coefficient_mJ_per_K2_per_mol_of_atoms": 1.67, "density_g_per_cm3": 6.38, "volume_Å3_per_atom": 21.62, "magnetic_order": "none", "dimensions_of_bonding": 3, "is_polar": false, "nearest_neighbours_Å": {"Y–Ru": 2.96, "Y–Zn": 3.06}, "neighbours": {"Y1": "8 Zn at 3.06 Å and 6 Y (4 at 3.50 and 2 at 3.67 Å)", "Y2": "4 Ru at 2.96 Å, 4 Zn at 3.10 Å and 6 Y (1 at 3.25, 4 at 3.50 and 1 at 3.67 Å)", "Ru": "8 Y at 2.96 Å, 2 Zn at 3.49 Å and 4 Ru at 3.50 Å", "Zn": "8 Y (4 at 3.06 and 4 at 3.10 Å), 1 Ru at 3.49 Å and 4 Zn at 3.50 Å"}, "lowest_mixture_of_other_formulas": [{"formula": "Y2RuZn", "space_group": "P4/mmm", "share_of_atoms": 0.5, "formation_energy_eV_per_atom": -0.396, "structure_is_from": "OQMD"}, {"formula": "Y6RuZn5", "space_group": "Cmmm", "share_of_atoms": 0.5, "formation_energy_eV_per_atom": -0.405, "structure_is_from": "Alexandria"}], "energy_above_that_mixture_meV_per_atom": 6}, "notes_on_the_results": {"notes": ["Another structure of this formula, one built by analogy with a form of Y₃RuRh₂, in space group Cmmm, lies 6 meV per atom below the crystal. That structure has a formation energy of −0.401 eV per atom and 21.5 Å³ per atom, and is listed with 12 atoms in its primitive cell. On its own mesh of k-points, that structure's gap is zero in r²SCAN.", "No lower state came from starting with parallel or opposed spins."]}, "run_times": {"relaxation_and_ground_state": ["The learned potential PET-MAD, first guess at the structure, which DFT may not use (6 atoms): 9 s on 4 vCPUs (AMD EPYC).", "r²SCAN single point, 10 runs: from 6 s (6 atoms, 256 k-points, light settings) to 25 s (12 atoms, 128 k-points, spin-polarised, light settings) on 4 vCPUs (AMD EPYC), summing to 2.4 min.", "r²SCAN relaxation (6 atoms, 288 k-points, 5 steps): 16 s on 4 vCPUs (AMD EPYC).", "r²SCAN single point with band energies (6 atoms, 384 k-points, bands at 164 k-points): 16 s on 4 vCPUs (AMD EPYC).", "Together these used 12 vCPU-minutes."]}}